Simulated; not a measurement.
{"formula": "GaAsO4", "space_group": "P3_121", "property": "vacancy", "of": {"defect": "O vacancy", "site": ["O", "6c", 0.1014, 0.7044, 0.7949], "charge": 0}, "method": {"name": "r²SCAN supercell, relaxed in a fixed cell", "program": "dft", "known_error": "In 25 pure metals the vacancy's energy was 0.3 eV from the measured one on average and up to 1.1 eV off, and O's in twelve oxides 0.8 eV and up to 1.9; no alloy or metallic compound was checked, and of magnetic compounds only two oxides, whose O vacancies were 0.3 and 0.9 eV too high."}, "notes": ["It is in a supercell of 72 atoms that repeats every 10.0 Å.", "In the compound the chemical potential of O is at most its element's, and wherever it is lower, the vacancy costs less by as much.", "Only the neutral defect was calculated, though in a crystal with a gap a charged one may cost less.", "An element's sites are numbered in the order in which the structure lists them.", "The remaining notes are on the crystal's structure and ground state.", "The gap in r²SCAN is typically 20 to 30% too narrow, by our tests."], "values": {"formation_energy_with_its_atom_put_in_its_element_eV": 2.86, "the_same_with_no_atom_moved_eV": 3.69, "element_as": "O₂ molecules", "change_of_net_moment_muB": 0.0}, "structure": {"cell": {"a": 4.999, "c": 11.439}, "sites": [["Ga", "3a", 0.451, 0, "1/3"], ["As", "3b", 0.4491, 0, "5/6"], ["O", "6c", 0.0801, 0.6825, 0.2836], ["O", "6c", 0.1014, 0.7044, 0.7949]], "relaxed_in": "r²SCAN", "starting_structure": "a measured one from the Crystallography Open Database"}, "ground_state": {"method": "r²SCAN", "program": "dft", "energy_above_hull_meV_per_atom": 0, "magnetic_order": "none"}, "notes_on_the_results": {"notes": ["Of the sites that DFT relaxed, the cheapest is O2.", "Relaxing moves the nearest atoms: 1 As by 0.25 Å inwards; 1 Ga by 0.24 Å inwards. The only distance that shortens by 0.4 Å or more, to under 3.6 Å, is As–Ga, from 3.17 to 2.59 Å.", "The crystal's gap in r²SCAN is 4.13 eV, and the vacancy leaves 2.0 electrons in it, about 0.5 eV above the valence band. Further filled levels lie up to about 0.1 eV above the valence band.", "A learned potential (PET-OMat) gave DFT its first guesses, and found no other low minimum by pushing the atoms around this vacancy. From the undistorted crystal, DFT reached the same energy. Also relaxed: O1, at the same energy (its largest move is As's 0.43 Å, its shortest new contact is As–Ga at 2.58 Å and its highest filled level lies about 0.5 eV above the valence band)."]}, "run_times": {"this_property": ["The learned potential PET-OMat, relaxations of a supercell with a vacancy (71 atoms, 2 defect positions): 2.7 min on 16 vCPUs (AMD EPYC).", "r²SCAN relaxation in a fixed cell, 5 runs (9 k-points): from 31 s (71 atoms, 5 steps) to 52 s (71 atoms, 8 steps) on 16 vCPUs (AMD EPYC), summing to 3.0 min.", "r²SCAN single point, 12 runs (71 atoms): from 17 s (9 k-points) to 41 s (9 k-points, spin-polarised) on 16 vCPUs (AMD EPYC), summing to 6.1 min.", "r²SCAN single point (18 atoms, 72 k-points): 9 s on 4 vCPUs (AMD EPYC).", "r²SCAN single point (18 atoms, 36 k-points): 9 s on 4 vCPUs (Intel Xeon 6975P-C).", "Together these used 3.1 vCPU-hours.", "Its runs, timed or not, include those on the perfect crystal, but not any shared ones behind its element's energy."]}}